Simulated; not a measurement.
{"formula": "Ti3Mn4P4", "space_group": "Immm", "property": "Bader charges", "method": {"name": "r²SCAN, with Bader's analysis of the density", "program": "our DFT code", "known_error": "In our tests on over 100 crystals, our DFT code's and VASP's mean charges of an element differed by 0.01 e in the median, and by about 0.3 e at most, in perchlorates, where our DFT code's match a calculation with all the electrons."}, "notes": ["Sites are numbered by element in the order of the structure's list, and are given only where an element's atoms differ by 0.05 e or more.", "A Bader charge is not an oxidation state: in a salt it's usually smaller, and in an alloy it also counts how the atoms share the space.", "Our own script averages the atoms' charges, and gives any maximum of the density on a bond between two like atoms of a non-metal or metalloid to those atoms.", "Electrons between the atoms, as in an electride, count as an atom's unless the density has a maximum there.", "The remaining notes are on the crystal's structure and ground state.", "r²SCAN can give a metal moments that are too large, or that the real one lacks, and can choose the wrong order."], "values": {"mean_charges_e": {"Ti": 1.41, "Mn": 0.38, "P": -1.44}, "charges_of_unlike_sites_e": {"Ti1": 1.48, "Ti2": 1.38, "P1": -1.47, "P2": -1.41}, "mean_basin_volumes_Å3": {"Ti": 10.0, "Mn": 11.0, "P": 17.5}}, "structure": {"cell": {"a": 3.455, "b": 6.79, "c": 12.269}, "sites": [["Ti", "2a", 0, 0, 0], ["Ti", "4j", 0.5, 0, 0.3867], ["Mn", "8l", 0, 0.3017, 0.3261], ["P", "4h", 0, 0.204, 0.5], ["P", "4i", 0, 0, 0.2275]], "relaxed_in": "r²SCAN", "starting_structure": "a calculated one from the Alexandria database"}, "ground_state": {"method": "r²SCAN", "program": "our DFT code", "energy_above_hull_meV_per_atom": 84, "magnetic_order": "antiferromagnetic"}, "run_times": {"this_property": ["Our DFT code, r²SCAN single point with Bader charges (11 atoms, 648 k-points, spin-polarised): 46 s on 16 vCPUs (AMD EPYC)."]}}